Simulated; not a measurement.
{"material": "amorphous SiO₂/largely crystalline HfO₂ with an oxide layer of 75% In and 25% Ta", "family": "dipole layers between amorphous silica and largely crystalline hafnia", "design": {"dopant": "Ta", "codopant": "In", "share": 75}, "added_cations_1e14_per_cm2": {"In": 5.44, "Ta": 1.81}, "method": "Learned potentials made this structure. NEP89 quenched the two films, and PET-MAD relaxed them, and then, with every mass set to 25 u, melted the middle of the stack at 5000 K, held it at 3200 K for 4.5 ps, cooled it to 1400 K in 9 ps and then to 100 K, and relaxed it. r²SCAN at 500 eV (PAW, Γ point, dipole correction) then relaxed it for up to 12 steps, towards 0.12 eV/Å. Atoms tagged 0 stayed where the potentials put them, and those tagged 2 moved as one body. The undoped stacks' and crystalline oxides' values were calculated beforehand in the DFT code, with the same PAW files. A threshold shift is the vacuum step of a blank, which is the same stack with a layer of HfO₂, less this stack's.", "check_against_measurements": "This method missed its check: for six elements, differences between mean shifts were 0.32 V off, where 0.25 was allowed and predicting no change gives 0.44. That supports a large change's direction, and not its size. The other quantities are unchecked. No measured shift was compared for In.", "limits": "There is no silicon channel, gate metal or fixed charge, and the layer was put at the interface by hand. The potentials have no explicit long-range electrostatics. PET-MAD's energies favour large dipoles more than r²SCAN's do, so it probably exaggerates differences between layers. The slab's free faces can set its gap. The melt's height is fixed by an assumed volume for each oxide, which the added thickness mostly repeats.", "note": "This is one small glass. Its step scatters from glass to glass by 0.6 to 1.2 V, depending on the layer, so only the mean of many is a prediction. A state's shares are as the DFT code divides it among the atoms, and another division would give other shares.", "zero_of_the_shifts": "The blank only adds HfO₂ to HfO₂, which should shift nothing, yet its vacuum step lies 0.26 ± 0.05 V from that of the stack with no layer, for an unknown cause. So the zero of these shifts is unsure by about that much, and those from the blank were mostly more negative than the measured ones. This layer's mean shift is negative from the blank and positive from the stack with no layer, so the calculation doesn't show which way it moves a threshold.", "threshold_shift_of_all_cells_V": {"mean": -0.159, "standard_error": 0.066, "cells": 127, "mean_from_the_stack_with_no_layer": 0.106}, "r2SCAN": {"vacuum_step_hafnia_less_silica_eV": -2.013, "slab_gap_eV": 3.429, "highest_filled_state_shares": {"O": 0.95, "Si": 0.0, "Hf": 0.02, "In": 0.02, "Ta": 0.0}, "lowest_empty_state_shares": {"O": 0.53, "Si": 0.03, "Hf": 0.06, "In": 0.37, "Ta": 0.01}, "threshold_shift_V": 1.047, "largest_force_left_eV_per_angstrom": 0.104, "dopants": {"In": {"effective_coordination_number": 4.09, "oxygen_bond_angstrom": 2.095, "share_of_its_oxygens_on_Si": 0.5, "share_of_its_oxygens_on_Hf": 0.45}, "Ta": {"effective_coordination_number": 4.38, "oxygen_bond_angstrom": 1.877, "share_of_its_oxygens_on_Si": 0.44, "share_of_its_oxygens_on_Hf": 0.22}}, "Si_O_Si_bridges": 39, "oxygens_on_one_Si": 18, "O_O_bonds": 0}, "HSE06_on_that_structure": {"vacuum_step_hafnia_less_silica_eV": -2.123, "slab_gap_eV": 4.522}, "structure_from_the_learned_potentials": {"cell_angstrom": [10.5, 10.5, 29.0], "elements": "O Si Si Si O O O Si O O O O O O O Si O O Si Si O O Si O O Si O O Si O Si O Si O Si O O O Si O O O O O Si Si O O O Si O O O O Si O O Si O O O O O Si O Si O Si Si Si O O O O Hf O O O Hf Hf O Hf O Hf Hf O O Hf O O O O Hf O O O O Hf Hf O O O Hf O O Hf O O O O Hf O Hf Hf O O Hf Hf Hf O O O O O O O O O Hf O O Hf Hf Hf Hf O O O O Hf O O O O O O In O In O O O O O O O O Ta Ta In O O O In In In", "tags": "0001010110010101001110110111000101111000000100001001010101111010110001011212121111122222121211121222222211212221121212112122121111212212112221111111111111111111111111", "positions_angstrom": [[7.743, 0.365, 5.436], [9.655, 6.299, 8.055], [7.18, 1.645, 6.311], [8.569, 6.611, 11.044], [1.966, 5.513, 5.638], [2.566, 3.98, 9.493], [10.245, 7.582, 7.27], [2.044, 8.856, 10.09], [3.778, 2.545, 11.251], [6.762, 8.245, 5.242], [7.498, 1.3, 7.889], [9.503, 1.129, 10.39], [8.402, 5.485, 7.404], [7.867, 2.154, 16.403], [0.429, 5.288, 7.976], [10.227, 5.941, 16.615], [3.124, 0.401, 6.663], [3.268, 7.054, 7.4], [4.235, 8.836, 12.408], [2.382, 3.238, 10.927], [6.974, 6.621, 10.972], [9.973, 4.476, 5.685], [5.371, 6.344, 11.002], [3.688, 8.904, 13.964], [5.882, 6.712, 7.229], [8.568, 4.112, 12.878], [9.286, 7.738, 11.892], [7.047, 10.043, 10.01], [1.796, 0.036, 7.532], [5.55, 1.588, 6.112], [4.544, 6.226, 7.987], [0.821, 9.887, 10.523], [3.195, 3.532, 8.079], [9.228, 6.628, 9.563], [9.281, 1.125, 12.031], [6.967, 4.041, 12.905], [9.225, 4.462, 14.3], [1.057, 1.199, 8.427], [6.973, 10.341, 8.438], [4.412, 6.795, 5.102], [4.245, 4.676, 7.605], [9.366, 8.758, 5.25], [4.045, 2.17, 8.188], [4.742, 6.607, 9.535], [7.913, 9.271, 5.831], [8.308, 4.665, 6.007], [7.144, 5.593, 5.203], [2.264, 9.379, 8.578], [4.476, 2.745, 13.764], [2.872, 6.86, 5.823], [5.365, 10.351, 8.08], [3.194, 9.211, 11.199], [7.734, 9.245, 7.48], [5.512, 9.825, 12.237], [6.051, 6.814, 5.617], [1.327, 2.028, 10.851], [7.751, 3.126, 5.981], [6.651, 0.159, 11.472], [8.012, 0.145, 12.352], [5.724, 9.392, 18.1], [6.27, 1.725, 11.375], [1.903, 3.441, 7.067], [9.137, 5.191, 11.724], [0.908, 4.65, 6.544], [1.82, 4.318, 11.979], [6.284, 2.299, 16.496], [0.64, 10.018, 6.561], [0.274, 8.526, 6.07], [4.538, 0.976, 7.23], [0.562, 0.94, 9.981], [1.712, 7.989, 5.432], [5.454, 3.65, 16.188], [4.71, 7.318, 12.099], [2.192, 5.829, 22.076], [10.11, 2.438, 19.794], [10.165, 2.334, 21.87], [0.868, 0.531, 20.221], [2.193, 9.33, 22.079], [4.952, 2.263, 19.767], [4.951, 5.952, 19.705], [3.236, 5.571, 18.398], [2.313, 0.801, 18.511], [8.211, 9.004, 19.12], [3.659, 9.328, 23.477], [6.323, 0.585, 22.375], [7.438, 2.337, 22.077], [4.91, 5.835, 21.893], [6.323, 7.583, 22.375], [3.546, 7.446, 20.017], [4.954, 0.582, 23.849], [8.858, 3.908, 19.788], [7.769, 4.085, 23.894], [10.045, 9.452, 19.763], [10.402, 1.115, 15.731], [0.96, 4.117, 20.124], [7.436, 9.335, 22.08], [8.975, 0.858, 19.287], [3.658, 2.328, 23.477], [8.915, 2.334, 23.458], [10.208, 7.584, 23.824], [7.767, 0.586, 23.892], [10.164, 5.833, 21.87], [3.658, 5.829, 23.475], [4.91, 9.334, 21.894], [3.702, 5.87, 14.689], [2.231, 7.454, 18.485], [2.51, 7.578, 23.893], [6.222, 0.516, 20.215], [2.511, 4.079, 23.893], [4.954, 7.58, 23.85], [1.079, 0.579, 22.358], [5.973, 7.772, 16.028], [1.839, 4.051, 17.94], [1.079, 4.078, 22.355], [0.649, 7.7, 20.105], [2.51, 0.578, 23.898], [2.369, 7.232, 14.748], [8.915, 5.832, 23.457], [7.382, 7.614, 17.711], [5.676, 4.104, 20.232], [10.209, 4.08, 23.826], [0.818, 2.222, 18.197], [10.206, 0.583, 23.825], [4.954, 4.082, 23.851], [8.353, 6.516, 19.101], [4.911, 2.335, 21.894], [5.515, 1.035, 15.779], [10.139, 4.34, 16.995], [4.606, 9.264, 19.841], [5.968, 6.095, 17.98], [2.193, 2.327, 22.079], [9.842, 5.631, 19.805], [1.078, 7.58, 22.355], [8.914, 9.333, 23.457], [7.304, 0.244, 18.396], [7.438, 5.834, 22.078], [2.27, 3.571, 16.15], [8.919, 6.876, 16.571], [7.769, 7.583, 23.892], [6.323, 4.084, 22.376], [10.164, 9.333, 21.87], [3.705, 0.67, 20.02], [3.068, 0.504, 16.629], [3.323, 2.721, 18.636], [6.109, 1.959, 18.127], [9.099, 2.638, 12.5], [9.575, 2.959, 15.593], [0.839, 6.234, 15.523], [3.666, 2.254, 15.553], [2.856, 9.349, 18.743], [1.577, 7.337, 10.064], [0.6, 6.142, 18.093], [2.958, 7.913, 16.604], [5.004, 4.84, 11.377], [10.473, 0.485, 12.881], [6.011, 7.624, 20.254], [8.186, 9.725, 16.697], [5.318, 3.148, 12.223], [10.012, 9.917, 16.231], [5.105, 5.802, 16.102], [0.415, 9.535, 17.871], [0.206, 8.868, 14.91], [1.476, 7.464, 12.922], [1.015, 6.054, 11.504], [0.101, 9.006, 12.764], [4.587, 9.428, 16.092]]}, "structure_after_r2SCAN": {"cell_angstrom": [10.5, 10.5, 29.0], "elements": "O Si Si Si O O O Si O O O O O O O Si O O Si Si O O Si O O Si O O Si O Si O Si O Si O O O Si O O O O O Si Si O O O Si O O O O Si O O Si O O O O O Si O Si O Si Si Si O O O O Hf O O O Hf Hf O Hf O Hf Hf O O Hf O O O O Hf O O O O Hf Hf O O O Hf O O Hf O O O O Hf O Hf Hf O O Hf Hf Hf O O O O O O O O O Hf O O Hf Hf Hf Hf O O O O Hf O O O O O O In O In O O O O O O O O Ta Ta In O O O In In In", "tags": "0001010110010101001110110111000101111000000100001001010101111010110001011212121111122222121211121222222211212221121212112122121111212212112221111111111111111111111111", "positions_angstrom": [[7.743, 0.365, 5.436], [9.655, 6.299, 8.055], [7.18, 1.645, 6.311], [8.687, 6.733, 11.051], [1.966, 5.513, 5.638], [2.561, 3.953, 9.504], [10.245, 7.582, 7.27], [2.071, 8.859, 10.084], [3.999, 2.69, 11.222], [6.762, 8.245, 5.242], [7.498, 1.3, 7.889], [9.657, 1.281, 10.478], [8.402, 5.485, 7.404], [8.305, 2.475, 16.589], [0.429, 5.288, 7.976], [10.609, 6.367, 16.642], [3.124, 0.401, 6.663], [3.268, 7.054, 7.4], [4.364, 9.135, 12.271], [2.516, 3.189, 10.942], [7.106, 6.537, 10.895], [9.973, 4.476, 5.685], [5.492, 6.51, 10.988], [3.816, 9.187, 13.806], [5.882, 6.712, 7.229], [8.83, 4.272, 12.891], [9.163, 7.981, 11.901], [7.146, 10.133, 10.012], [1.796, 0.036, 7.532], [5.55, 1.588, 6.112], [4.544, 6.226, 7.987], [0.806, 9.847, 10.531], [3.195, 3.532, 8.079], [9.32, 6.7, 9.564], [9.397, 1.275, 12.111], [7.239, 4.203, 12.741], [9.361, 4.668, 14.356], [1.057, 1.199, 8.427], [6.973, 10.341, 8.438], [4.412, 6.795, 5.102], [4.245, 4.676, 7.605], [9.366, 8.758, 5.25], [4.045, 2.17, 8.188], [4.786, 6.61, 9.532], [7.913, 9.271, 5.831], [8.308, 4.665, 6.007], [7.144, 5.593, 5.203], [2.264, 9.379, 8.578], [4.864, 2.835, 13.695], [2.872, 6.86, 5.823], [5.365, 10.351, 8.08], [3.243, 9.329, 11.107], [7.734, 9.245, 7.48], [5.492, 10.277, 12.094], [6.051, 6.814, 5.617], [1.641, 1.84, 10.884], [7.751, 3.126, 5.981], [6.748, 0.46, 11.368], [8.01, 0.466, 12.376], [6.194, 9.912, 18.072], [6.492, 2.032, 11.091], [1.903, 3.441, 7.067], [9.435, 5.396, 11.784], [0.908, 4.65, 6.544], [1.877, 4.203, 12.02], [6.71, 2.769, 16.496], [0.64, 10.018, 6.561], [0.274, 8.526, 6.07], [4.538, 0.976, 7.23], [0.665, 0.933, 10.012], [1.712, 7.989, 5.432], [5.966, 4.131, 16.074], [5.024, 7.688, 11.967], [2.636, 6.346, 22.06], [10.53, 2.953, 19.778], [10.609, 2.851, 21.853], [1.302, 1.026, 20.196], [2.637, 9.846, 22.063], [5.372, 2.767, 19.774], [5.388, 6.458, 19.679], [3.658, 6.072, 18.41], [2.748, 1.3, 18.53], [8.62, 9.566, 19.078], [4.102, 9.845, 23.46], [6.767, 1.102, 22.358], [7.882, 2.853, 22.061], [5.354, 6.351, 21.876], [6.767, 8.1, 22.358], [4.004, 7.973, 19.994], [5.397, 1.099, 23.833], [9.289, 4.433, 19.815], [8.212, 4.602, 23.877], [10.452, 9.956, 19.74], [10.894, 1.496, 15.716], [1.397, 4.616, 20.105], [7.879, 9.852, 22.063], [9.401, 1.374, 19.285], [4.102, 2.845, 23.46], [9.359, 2.85, 23.441], [10.651, 8.1, 23.808], [8.211, 1.103, 23.876], [10.608, 6.349, 21.853], [4.101, 6.345, 23.458], [5.354, 9.851, 21.877], [4.086, 6.3, 14.709], [2.65, 7.974, 18.485], [2.954, 8.095, 23.876], [6.662, 1.044, 20.186], [2.954, 4.595, 23.876], [5.398, 8.097, 23.833], [1.522, 1.095, 22.341], [6.336, 8.276, 16.029], [2.274, 4.546, 17.929], [1.522, 4.595, 22.338], [1.103, 8.216, 20.104], [2.954, 1.095, 23.881], [2.681, 7.611, 14.697], [9.359, 6.349, 23.44], [7.806, 8.142, 17.714], [6.1, 4.614, 20.221], [10.652, 4.597, 23.809], [1.242, 2.708, 18.18], [10.65, 1.1, 23.809], [5.398, 4.599, 23.834], [8.825, 7.096, 19.122], [5.355, 2.852, 21.877], [5.97, 1.481, 15.824], [10.5, 4.775, 17.062], [5.083, 9.784, 19.82], [6.416, 6.586, 17.956], [2.637, 2.844, 22.062], [10.278, 6.143, 19.802], [1.522, 8.096, 22.338], [9.358, 9.85, 23.441], [7.776, 0.813, 18.282], [7.881, 6.351, 22.061], [2.733, 4.018, 16.164], [9.315, 7.322, 16.567], [8.212, 8.1, 23.875], [6.767, 4.601, 22.359], [10.607, 9.85, 21.853], [4.132, 1.163, 20.033], [3.49, 0.974, 16.637], [3.727, 3.22, 18.662], [6.464, 2.486, 18.12], [9.429, 2.81, 12.578], [10.007, 3.316, 15.699], [1.214, 6.521, 15.528], [4.095, 2.685, 15.535], [3.362, 9.852, 18.675], [1.672, 7.321, 10.108], [1.01, 6.637, 18.083], [3.286, 8.36, 16.563], [5.001, 5.112, 11.596], [10.484, 0.493, 12.985], [6.468, 8.13, 20.222], [8.681, 10.14, 16.644], [5.548, 3.364, 12.118], [10.503, 10.278, 16.165], [5.538, 6.287, 16.067], [0.842, 9.941, 17.859], [0.714, 9.145, 14.913], [1.594, 7.503, 12.921], [1.235, 6.005, 11.557], [0.191, 9.023, 12.744], [4.931, 9.871, 16.193]]}, "run_times": ["melt and quench of 2 cells with the learned potential PET-MAD, 64 runs (166 atoms): 2,047 to 6,101 s each on 4 vCPUs (AMD EPYC, Intel Xeon).", "r²SCAN relaxation, 128 runs (166 atoms): 127 to 1,337 s each on 16 vCPUs (AMD EPYC, Intel Xeon).", "HSE06 single point, 4 runs (166 atoms): 655 to 1,292 s each on 16 vCPUs (AMD EPYC, Intel Xeon)."]}